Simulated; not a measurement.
{"formula": "SrNiGeSi2", "space_group": "I4mm", "property": "orbital make-up of the electronic states", "method": {"name": "r²SCAN, with Löwdin's projections of the states", "program": "our DFT code", "known_error": "In our tests on 61 crystals, our DFT code and VASP agreed within 0.05 eV on a centre and 1 point on a share nine times in ten, but another choice of orbitals often changes a share by 10 to 60% of itself, and typically moves a centre by 0.1 eV, or by 0.3 for an early metal's d and 0.7 for a metal's p."}, "notes": ["Our DFT code projects the states on free atoms' orbitals, made orthogonal by Löwdin's method, and our own script averages over energy, so counts and shares are approximate.", "A shell's centre is the mean energy of the middle 80% of its filled states, over all its element's atoms, and its marks are the means around their 10% and 90% points. Its count includes its share of the bonds, so a formally empty shell has one too.", "Energies are from the Fermi level, and states are counted down to −12 eV, or −17 for Ge 4s, Ge 4p and Si 3p. A shell may have gaps between its marks, so its centre is a mean and needn't be a level. Weight in a distant band can pull a mark far out, and the centre too.", "Densities of states are of both spins, and are converged to about 5%, except beside narrow peaks and in dips. Those at the Fermi level are averaged over about 0.1 eV, so beside a steep edge they take in its tail.", "The rest of the states lies in shells that aren't named, such as most elements' outer s, or in no orbital, as between the atoms. Most metals' empty p shells aren't projected on, so their neighbours' counts and shares take in part of that weight.", "The empty d shell of Sr is projected on for the shares, and not for the counts.", "The d shell of Sr is wide enough to take in part of the neighbours' states, so its weight at the Fermi level can be too high."], "values": {"filled_shells": {"Ni 3d": {"electrons_per_atom": 8.9, "centre_eV": -2.49, "lower_mark_eV": -3.9, "upper_mark_eV": -1.3}, "Ge 4s": {"electrons_per_atom": 1.5, "centre_eV": -8.65, "lower_mark_eV": -11.5, "upper_mark_eV": -3.9}, "Ge 4p": {"electrons_per_atom": 3.1, "centre_eV": -3.43, "lower_mark_eV": -8.0, "upper_mark_eV": -0.9}, "Si 3p": {"electrons_per_atom": 2.9, "centre_eV": -3.69, "lower_mark_eV": -8.5, "upper_mark_eV": -1.0}}, "states_at_the_fermi_level_per_eV_per_atom": 0.32, "mean_states_per_eV_per_atom_in_ranges_from_the_fermi_level": {"−1.5 to 0 eV": 0.44, "−0.3 to 0 eV": 0.31, "0 to 0.3 eV": 0.29, "0 to 1.5 eV": 0.24}, "shares_at_the_fermi_level_percent": {"Si 3p": 30, "Ge 4p": 22, "Ni 3d": 21, "Sr 4d": 9, "Ge 4s": 1, "the rest": 17}, "states_at_the_fermi_level_per_eV_per_atom_of_its_element": {"Sr 4d": 0.15, "Ni 3d": 0.33, "Ge 4s": 0.02, "Ge 4p": 0.34, "Si 3p": 0.24}}, "structure": {"cell": {"a": 4.214, "c": 9.952}, "sites": [["Sr", "2a", 0, 0, 0], ["Ni", "2a", 0, 0, 0.3464], ["Ge", "2a", 0, 0, 0.5922], ["Si", "4b", 0, 0.5, 0.2501]], "relaxed_in": "r²SCAN", "starting_structure": "a calculated one from the Open Quantum Materials Database"}, "ground_state": {"method": "r²SCAN", "program": "our DFT code", "energy_above_hull_meV_per_atom": 58, "magnetic_order": "none"}, "notes_on_the_results": {"notes": ["Within 1.5 eV of the Fermi level the density of states, per eV and atom and averaged over about 0.1 eV, is highest (0.71) at the lower end of that range. Within 1.5 eV of the Fermi level it is lowest (0.16) at +0.85 eV."]}, "run_times": {"this_property": ["Our DFT code, r²SCAN single point with density of states, 2 runs (5 atoms, 9×9×9 k-mesh, 17×17×17 k-mesh for the density of states): 39 to 52 s each on 4 vCPUs (AMD EPYC).", "Of these, the runs added for the analysis of the shells (methods run: r²SCAN) used 2.6 vCPU-minutes.", "Of these, the runs added for the analysis of the Fermi level (methods run: r²SCAN) used 3.5 vCPU-minutes.", "A calculation may also rest on runs that weren't added for it."]}}